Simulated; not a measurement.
{"formula": "LaNiRh", "space_group": "Imma", "property": "optical response and colour of a metal", "method": {"name": "r²SCAN", "program": "dft", "known_error": "In our tests on 21 metals, its reflectance near 633 nm missed the measured one by 4 percentage points in the median, but by 19 to 28 in copper, TiN and AuAl₂, and in an earlier test by 38 in VN."}, "notes": ["The spectrum is that of independent particles, without local fields or spin–orbit coupling. The free electrons' damping isn't calculated, but taken as 0.1 eV. The transitions between bands are smeared by 0.1 eV, and their lifetimes, which would smooth peaks and dips, are left out.", "A reflectance is a flat surface's at normal incidence, and the colour is that of its mirror reflection in daylight. They and ε are means over polarisations. The film is free-standing and has that mean ε, and the sunlight is AM1.5G. The sphere is far smaller than the wavelength, and a value for a range is a mean over photon energy. The dip is the lowest clear local minimum from 390 to 750 nm, and its place is only rough.", "r²SCAN misplaces the f levels of La, so the transitions from or to them are unreliable.", "The lowest plasmon is taken as the first energy at which ε₁ rises through zero with an ε₂ under 2, or under 5 if that zero is sharp. The strongest peak of energy loss can lie far higher. Over 8 eV ε₁ often grazes zero, so the plasmon can be many eV wide, and another zero could have counted. Its energy hasn't been tested against measurement."], "values": {"unscreened_plasma_energy_of_free_electrons_eV": 3.44, "least_unscreened_plasma_energy_over_polarisations_eV": 3.05, "polarisation_of_plasmon_and_onset": "along b", "lowest_plasmon_eV": 10.69, "interband_onset_eV": null, "reflectance_percent": {"450 nm": 52, "550 nm": 52, "633 nm": 58, "650 nm": 59}, "permittivity_at_633_nm": {"ε1": -2.5, "ε2": 23}, "dip_in_reflectance": {"wavelength_nm": 480, "reflectance_percent": 50}, "interband_ε2": {"0.5 eV": 43, "0.75 eV": 39, "1 eV": 41, "1.25 eV": 45, "1.5 eV": 37, "2 eV": 21, "3 eV": 22, "5 eV": 9.1}, "plasmonic_quality_−ε1/ε2_at_633_nm": 0.11, "colour_CIELAB": {"L*": 78, "a*": 4, "b*": 1, "C*": 4}, "sunlight_absorbed_by_an_opaque_piece_percent": 41, "daylight_through_a_10_nm_film_percent": 22, "width_of_hyperbolic_range_eV": 0.0, "absorption_of_a_small_sphere_in_water_um2_per_um3": {"400 to 700 nm": 12, "700 to 1350 nm": 3.6}, "mean_interband_ε2_from_800_to_2500_nm": 41}, "structure": {"cell": {"a": 5.094, "b": 5.519, "c": 7.428}, "sites": [["La", "4e", 0, 0.25, 0.6188], ["Ni", "4c", 0.25, 0.25, 0.25], ["Rh", "4a", 0, 0, 0]], "relaxed_in": "r²SCAN", "starting_structure": "a calculated one from the Alexandria database"}, "ground_state": {"method": "r²SCAN", "program": "dft", "energy_above_hull_meV_per_atom": 26, "magnetic_order": "none"}, "notes_on_the_results": {"notes": ["The free electrons' plasma energy is 3.44 eV (3.5 along a, 3.7 along b and 3.1 along c). The plasmon is given for light polarised along b, where the crystal conducts best. That polarisation's ε₁ first rises through zero at 0.60 eV, but with an ε₂ of 40 that is too damped to count as a plasmon. The lowest zero that is sharp, or has little loss, is the plasmon at 10.69 eV.", "For light polarised along b, the ε₂ of the transitions between bands is already over 1 at 0.3 eV, the lowest energy that is looked at, so no onset is given. A clear window, in which it stays under 1 just above the plasmon, is looked for only where the plasmon lies under 5 eV.", "At 633 nm, by axis, ε is 0.64 + 23i along a, −4.2 + 23i along b and −4.1 + 21i along c. Depending on the polarisation, it reflects 56% along a, 60% along b and 59% along c, a contrast of 4 points.", "The absorption of a small sphere of it in water has no strong, clear peak between 0.5 and 5 eV, but rises to 56 μm² per μm³ by 5 eV. The sphere's plasmon needs ε₁ near −3.5 and a small ε₂.", "From 1.90 eV to 2.17 eV, ε₁ is negative for one polarisation and positive for another, and that is the widest of several such stretches. But to count as hyperbolic it has to be larger in size than ε₂ in both, and no such range is 0.05 eV wide. Within that stretch it comes nearest at 2.09 eV, where ε is 1.9 + 21i along a, −1.9 + 20i along b and −0.37 + 19i along c."]}, "run_times": {"this_property": ["r²SCAN single point with independent-particle optics (6 atoms, 576 k-points, 288-point k-mesh for the optics, 123 bands, k·p interpolation between the k-points): 92 s on 4 vCPUs (AMD EPYC)."]}}